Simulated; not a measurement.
{"formula": "Ba3Mg4Ga4", "space_group": "Immm", "property": "optical response and colour of a metal", "method": {"name": "r²SCAN", "program": "dft", "known_error": "In our tests on 21 metals, its reflectance near 633 nm missed the measured one by 4 percentage points in the median, but by 19 to 28 in copper, TiN and AuAl₂, and in an earlier test by 38 in VN."}, "notes": ["The spectrum is that of independent particles, without local fields or spin–orbit coupling. The free electrons' damping isn't calculated, but taken as 0.1 eV. The transitions between bands are smeared by 0.1 eV, and their lifetimes, which would smooth peaks and dips, are left out.", "A reflectance is a flat surface's at normal incidence, and the colour is that of its mirror reflection in daylight. They and ε are means over polarisations. The film is free-standing and has that mean ε, and the sunlight is AM1.5G. The sphere is far smaller than the wavelength, and a value for a range is a mean over photon energy.", "The lowest plasmon is taken as the first energy at which ε₁ rises through zero with an ε₂ under 2, or under 5 if that zero is sharp. The strongest peak of energy loss can lie far higher. Over 8 eV ε₁ often grazes zero, so the plasmon can be many eV wide, and another zero could have counted. Its energy hasn't been tested against measurement."], "structure": {"cell": {"a": 4.92, "b": 7.755, "c": 16.284}, "sites": [["Ba", "2a", 0, 0, 0], ["Ba", "4j", 0.5, 0, 0.3692], ["Mg", "8l", 0, 0.307, 0.3292], ["Ga", "4h", 0, 0.1631, 0.5], ["Ga", "4i", 0, 0, 0.2163]], "relaxed_in": "r²SCAN", "starting_structure": "a calculated one from the Alexandria database"}, "values": {"unscreened_plasma_energy_of_free_electrons_eV": 2.39, "least_unscreened_plasma_energy_over_polarisations_eV": 1.88, "polarisation_of_plasmon_and_onset": "along a", "lowest_plasmon_eV": 10.98, "interband_onset_eV": null, "reflectance_percent": {"450 nm": 63, "550 nm": 56, "633 nm": 57, "650 nm": 56}, "permittivity_at_633_nm": {"ε1": 0.55, "ε2": 24}, "interband_ε2": {"0.5 eV": 50, "0.75 eV": 34, "1 eV": 22, "1.25 eV": 17, "1.5 eV": 19, "2 eV": 23, "3 eV": 9.3, "5 eV": 4.9}, "colour_CIELAB": {"L*": 80, "a*": 1, "b*": -5, "C*": 5}, "sunlight_absorbed_by_an_opaque_piece_percent": 44, "daylight_through_a_10_nm_film_percent": 20, "width_of_hyperbolic_range_eV": 0.0, "absorption_of_a_small_sphere_in_water_um2_per_um3": {"400 to 700 nm": 15, "700 to 1350 nm": 5.8}, "mean_interband_ε2_from_800_to_2500_nm": 26}, "ground_state": {"method": "r²SCAN", "program": "dft", "energy_above_hull_meV_per_atom": 70, "magnetic_order": "none"}, "notes_on_the_results": {"notes": ["The free electrons' plasma energy is 2.39 eV (3.0 along a, 1.9 along b and 2.2 along c). The plasmon is given for light polarised along a, where the crystal conducts best. That polarisation's ε₁ first rises through zero at 0.88 eV, but with an ε₂ of 25 that is too damped to count as a plasmon. The lowest zero that is sharp, or has little loss, is the plasmon at 10.98 eV.", "Up to 8 eV, the mean ε₂ of the transitions between bands has a local peak of 25 at 1.8 eV. For light polarised along a, the ε₂ of the transitions between bands is already over 1 at 0.3 eV, the lowest energy that is looked at, so no onset is given. A clear window, in which it stays under 1 just above the plasmon, is looked for only where the plasmon lies under 5 eV.", "At 633 nm, by axis, ε is 0.42 + 21i along a, 4.5 + 32i along b and −3.2 + 21i along c. Depending on the polarisation, it reflects 54% along a, 59% along b and 57% along c, a contrast of 5 points.", "The absorption of a small sphere of it in water has no strong, clear peak between 0.5 and 5 eV, but rises to 124 μm² per μm³ by 5 eV. The sphere's plasmon needs ε₁ near −3.5 and a small ε₂.", "From 1.74 eV to 2.30 eV, ε₁ is negative for one polarisation and positive for another, and that is the widest of several such stretches. But to count as hyperbolic it has to be larger in size than ε₂ in both, and no such range is 0.05 eV wide. Within that stretch it comes nearest at 2.19 eV, where ε is 3.4 + 21i along a, −0.62 + 24i along b and −2.9 + 19i along c."]}, "run_times": {"this_property": ["r²SCAN single point with independent-particle optics (11 atoms, 192 k-points, 96-point k-mesh for the optics, 162 bands, k·p interpolation between the k-points): 62 s on 4 vCPUs (AMD EPYC)."]}}